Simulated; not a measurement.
{"property": "how strain changes a point defect's energies", "host": "C54 TiSi2", "formula": "TiSi2", "defect": "Zr on a site of Ti", "symbol": "Zr_Ti", "method": "Plane-wave PAW DFT, in a supercell of 96 sites with 4×4×4 k-points, Methfessel–Paxton smearing of 0.2 eV and the defect's own symmetry, at 0 K and without vibrations, dispersion or spin–orbit coupling. It started on that site and was rattled and relaxed, and no other site was searched. PBEsol relaxed the atoms to 0.005 eV/Å without strain, and to 0.01 at each strain of the series. r²SCAN and RPBE each moved the atoms again, without strain. Each method has its own lattice and elastic constants, and its cutoff's middle is 390 eV in PBEsol, 450 eV in r²SCAN and 390 eV in RPBE. Each relaxed cell was searched for lower electronic states of that symmetry. A strained one starts from the unstrained structure and magnetic order, so another form may come lower under strain. Dipoles come from the stress less the perfect supercell's, averaged over the defect's own symmetry.", "known_error": "On about 4×4×4 k-points the main method (PBEsol, or RPBE in Fe, Co and Ni) missed 63 measured volumes of solutes and vacancies in elemental metals by just over 25% of their mean size on average, with every clear sign right, which narrowly fails a mark that was set beforehand. It was worst in iron and for both vacancies that were checked, whose contractions came out about twice the measured ones. No compound was checked. The series' departures from straight lines depend on the k-mesh, and are unsure.", "definitions": "Strain and stress are positive in tension. The conventional cell's a lies along x and its b in the plane of x and y, and tensors are listed as xx, yy, zz, yz, xz and xy. The elastic dipole is minus the formation energy's slope in the strain, with the atoms' chemical potentials fixed. The relaxation volume is that energy's slope in the pressure, where 1 Å³ is 6.24 meV/GPa. It's the crystal's change of volume at a fixed number of sites. An atom's listed neighbours are only its nearest, and may leave out bonds that are over about a tenth longer. Under biaxial strain the crystal is a film on the named plane with a free face, and under uniaxial stress a bar along the named direction with free sides, both by linear elasticity.", "notes": ["In this host the slopes under biaxial strain or uniaxial stress may depend on the k-mesh. In three of eight repeats on a finer k-mesh in non-cubic metals, a single defect's slope under biaxial strain or uniaxial stress moved by 12 to 17%, while its volume held."], "host_crystal": {"space_group": "Fddd", "a_b_c_Å": {"PBEsol": [4.761, 8.179, 8.499], "r²SCAN": [4.779, 8.228, 8.52], "RPBE": [4.836, 8.321, 8.611]}, "volume_per_atom_Å3": {"PBEsol": 13.79, "r²SCAN": 13.96, "RPBE": 14.44}, "bulk_modulus_GPa": {"PBEsol": 151, "r²SCAN": 147, "RPBE": 133}, "elastic_constants_in_PBEsol_GPa": {"C11": 336, "C12": 31, "C13": 87, "C22": 338, "C23": 27, "C33": 428, "C44": 76, "C55": 111, "C66": 124}}, "structure_in_PBEsol": {"point_group_within_0.04_Å": "222", "in_words": "One Zr has 4 Si at 2.61 Å and 6 Si at 2.78 to 2.81 Å, and lies on a site of Ti, which in the perfect crystal has 10 neighbours at a mean 2.66 Å.", "nearest_atoms_Å": ["Zr 0.00 0.00 0.00", "Si -1.22 0.73 -2.18", "Si 1.22 0.73 2.18", "Si -1.22 -0.73 2.18", "Si 1.22 -0.73 -2.18", "Si -2.42 -1.36 0.00", "Si -2.42 1.36 0.00", "Si 2.42 -1.36 0.00", "Si 2.42 1.36 0.00", "Si 0.00 -2.81 0.00", "Si 0.00 2.81 0.00"]}, "Bader_charges_and_volumes_in_PBEsol": "Zr +1.09 e and 13.3 Å³; the perfect host's Si -0.54 e and 15.6 Å³; the perfect host's Ti +1.08 e and 10.2 Å³", "elastic_dipole_eV": {"PBEsol": [7.8, 6.2, 8.3, 0.0, 0.0, 0.0], "r²SCAN": [8.3, 6.5, 8.8, 0.0, 0.0, 0.0], "RPBE": [7.2, 5.6, 7.7, 0.0, 0.0, 0.0]}, "relaxation_volume_Å3": {"PBEsol": 7.7, "r²SCAN": 8.4, "RPBE": 8.0}, "slopes_of_the_formation_energy": {"meV_per_%_of_biaxial_strain": {"(0 0 1)": {"PBEsol": -118, "r²SCAN": -125, "RPBE": -107}}, "meV_per_%_of_strain_under_uniaxial_stress": {"[1 0 0]": {"PBEsol": -57, "r²SCAN": -63, "RPBE": -53}}}, "agreement_of_the_methods": "Each of the defect's volumes and slopes has 3 methods. Of the 3 that aren't close to zero, they agree on every sign, and their range is a median 14% of the largest size.", "series_in_PBEsol": {"hydrostatic_pressure": {"volume_change_%": [-1.5, 0.0, 1.5], "pressure_GPa": [2.35, 0.0, -2.19], "defect": {"change_in_formation_energy_meV": [112, 0, -107], "mean_distance_from_Zr_to_its_10_nearest_Si_Å": [2.704, 2.717, 2.731]}}, "biaxial_strain_on_(0 0 1)": {"strain_%": [-2.0, -1.0, 0.0, 1.0, 2.0], "stress_GPa": [-7.89, -3.73, 0.0, 3.33, 6.28], "volume_change_per_unit_strain": 1.73, "defect": {"change_in_formation_energy_meV": [255, 122, 0, -113, -217], "mean_distance_from_Zr_to_its_10_nearest_Si_Å": [2.683, 2.7, 2.717, 2.735, 2.752]}}, "uniaxial_stress_along_[1 0 0]": {"strain_%": [-1.0, 0.0, 1.0], "stress_GPa": [-3.27, 0.0, 3.06], "volume_change_per_unit_strain": 0.73, "defect": {"change_in_formation_energy_meV": [58, 0, -55], "mean_distance_from_Zr_to_its_10_nearest_Si_Å": [2.709, 2.717, 2.726]}}}, "run_times": ["PBEsol relaxation, in the DFT code (96 atoms): 17 s on 32 vCPUs (Intel Xeon).", "PBEsol relaxation and search for lower states of the perfect supercell, in the DFT code (96 atoms): 91 s on 32 vCPUs (AMD EPYC).", "PBEsol relaxation and search for lower states, in the DFT code (96 atoms): 196 s on 32 vCPUs (AMD EPYC).", "PBEsol relaxations and searches for lower states under strain of the perfect supercell, in the DFT code, 3 runs (96 atoms): 197 to 378 s each on 32 vCPUs (AMD EPYC).", "PBEsol relaxations and searches for lower states under strain, in the DFT code, 3 runs (96 atoms): 704 to 1,236 s each on 32 vCPUs (AMD EPYC, Intel Xeon).", "r²SCAN relaxation and search for lower states of the perfect supercell, in the DFT code (96 atoms): 160 s on 32 vCPUs (AMD EPYC).", "r²SCAN relaxation and search for lower states, in the DFT code (96 atoms): 414 s on 32 vCPUs (Intel Xeon).", "RPBE relaxation and search for lower states of the perfect supercell, in the DFT code (96 atoms): 89 s on 32 vCPUs (AMD EPYC).", "RPBE relaxation and search for lower states, in the DFT code (96 atoms): 235 s on 32 vCPUs (Intel Xeon)."]}